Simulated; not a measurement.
{"series": "Ions by the loss of CO from RuHₙ(CO)3, in the gas", "what_changes": "the number of H ligands, n", "about": "These values are gathered from the members' own records, and the series may have further members that aren't given here. A pair of members is compared in the methods that have both. The methods disagree on it if two put it in opposite orders, each by more than any stated margin, and it's otherwise too close to tell if one is within that margin. Signs are counted likewise. A percentage is null where the mean size is within the margin. Agreement between methods doesn't show that they're right.", "quantities": [{"quantity": "the threshold at 0 K of dissociative ionisation, in eV", "methods_and_checks": ["A threshold is the least energy that an electron has to bring for the parts at rest, with no barrier or resonance calculated, and a negative one means that the step gives out energy. Single points in PySCF, in a triple-zeta basis with diffuse functions (quadruple zeta for CCSD(T)), on ωB97X-D3(BJ) structures, with a shared spin–orbit shift and, unless the value is vertical, zero-point energy. A member may never have been made. Each ion has the lowest form that any start reached. Other isomers weren't searched for, and may lie lower. The check that follows covers only the members that are marked as within it. On 16 measured thresholds of dissociative ionisation (of halomethanes, three hydrides and three carbonyls), ωB97M-V is off by a mean of 0.25 eV (2.1%), which passes the limit of 3% that was set beforehand, as do its trends."], "members": [{"member": "e⁻ + Ru(CO)3 → Ru(CO)2⁺ + CO + 2 e⁻", "note": "ωB97M-V is 0.46 eV from CCSD(T) for this value, so the main value is unsure. CCSD(T) is unsure, since its triples move it by 0.61 eV for this value.", "ωB97M-V": 8.74, "PBE0-D3(BJ)": 9.23, "r²SCAN-D4": 9.51, "B2GP-PLYP-D3(BJ)": 9.56, "CCSD(T)": 9.2}, {"member": "e⁻ + RuH(CO)3 → RuH(CO)2⁺ + CO + 2 e⁻", "ωB97M-V": 8.84, "PBE0-D3(BJ)": 9.16, "r²SCAN-D4": 9.28, "B2GP-PLYP-D3(BJ)": 9.11, "CCSD(T)": 8.89}, {"member": "e⁻ + RuH2(CO)3 → RuH2(CO)2⁺ (rearranged) + CO + 2 e⁻", "note": "RuH2(CO)2⁺ has 1 new H–H contact at a bonding distance (0.93 Å). So this value isn't comparable with an intact ion's. ωB97M-V is 0.38 eV from CCSD(T) for this value, so the main value is unsure.", "ωB97M-V": 9.43, "PBE0-D3(BJ)": 9.87, "r²SCAN-D4": 10.2, "B2GP-PLYP-D3(BJ)": 10.05, "CCSD(T)": 9.81}], "agreement": {"margin": 0.05, "all methods": {"on_each_member's_sign": {"agree": 3, "disagree": 0}, "on_each_pair's_order": {"agree": 2, "disagree": 1}}, "PBE0-D3(BJ) against ωB97M-V": {"on_each_member's_sign": {"agree": 3, "disagree": 0}, "on_each_pair's_order": {"agree": 2, "disagree": 1}, "mean_difference": 0.417, "mean_absolute_difference_as_percent_of_the_mean_size": 4.6, "mean_absolute_difference_in_changes_between_members_as_percent_of_their_mean_size": 24.6}, "r²SCAN-D4 against ωB97M-V": {"on_each_member's_sign": {"agree": 3, "disagree": 0}, "on_each_pair's_order": {"agree": 2, "disagree": 1}, "mean_difference": 0.66, "mean_absolute_difference_as_percent_of_the_mean_size": 7.3, "mean_absolute_difference_in_changes_between_members_as_percent_of_their_mean_size": 47.8}, "B2GP-PLYP-D3(BJ) against ωB97M-V": {"on_each_member's_sign": {"agree": 3, "disagree": 0}, "on_each_pair's_order": {"agree": 2, "disagree": 1}, "mean_difference": 0.57, "mean_absolute_difference_as_percent_of_the_mean_size": 6.3, "mean_absolute_difference_in_changes_between_members_as_percent_of_their_mean_size": 79.7}, "CCSD(T) against ωB97M-V": {"on_each_member's_sign": {"agree": 3, "disagree": 0}, "on_each_pair's_order": {"agree": 2, "disagree": 1}, "mean_difference": 0.297, "mean_absolute_difference_as_percent_of_the_mean_size": 3.3, "mean_absolute_difference_in_changes_between_members_as_percent_of_their_mean_size": 59.4}}}, {"quantity": "the threshold at 0 K of dissociative attachment, with the electron on what remains, in eV", "methods_and_checks": ["A threshold is the least energy that an electron has to bring for the parts at rest, with no barrier or resonance calculated, and a negative one means that the step gives out energy. Single points in PySCF, in a triple-zeta basis with diffuse functions (quadruple zeta for CCSD(T)), on ωB97X-D3(BJ) structures, with a shared spin–orbit shift and, unless the value is vertical, zero-point energy. A member may never have been made. Each ion has the lowest form that any start reached. Other isomers weren't searched for, and may lie lower. Thresholds of attachment aren't checked against measurements."], "members": [{"member": "e⁻ + Ru(CO)3 → Ru(CO)2⁻ + CO", "ωB97M-V": 0.35, "PBE0-D3(BJ)": 0.42, "r²SCAN-D4": 0.41, "B2GP-PLYP-D3(BJ)": 0.36, "CCSD(T)": 0.25}, {"member": "e⁻ + RuH(CO)3 → RuH(CO)2⁻ + CO", "note": "ωB97M-V is 0.40 eV from CCSD(T) for this value, so the main value is unsure.", "ωB97M-V": -0.02, "PBE0-D3(BJ)": 0.05, "r²SCAN-D4": -0.02, "B2GP-PLYP-D3(BJ)": -0.5, "CCSD(T)": -0.42}, {"member": "e⁻ + RuH2(CO)3 → RuH2(CO)2⁻ + CO", "ωB97M-V": 0.07, "PBE0-D3(BJ)": 0.2, "r²SCAN-D4": 0.19, "B2GP-PLYP-D3(BJ)": 0.14, "CCSD(T)": 0.08}], "agreement": {"margin": 0.05, "all methods": {"on_each_member's_sign": {"agree": 2, "disagree": 0, "too_close_to_tell": 1}, "on_each_pair's_order": {"agree": 3, "disagree": 0}}, "PBE0-D3(BJ) against ωB97M-V": {"on_each_member's_sign": {"agree": 2, "disagree": 0, "too_close_to_tell": 1}, "on_each_pair's_order": {"agree": 3, "disagree": 0}, "mean_difference": 0.09, "mean_absolute_difference_as_percent_of_the_mean_size": 61.4, "mean_absolute_difference_in_changes_between_members_as_percent_of_their_mean_size": 16.2}, "r²SCAN-D4 against ωB97M-V": {"on_each_member's_sign": {"agree": 2, "disagree": 0, "too_close_to_tell": 1}, "on_each_pair's_order": {"agree": 3, "disagree": 0}, "mean_difference": 0.06, "mean_absolute_difference_as_percent_of_the_mean_size": 40.9, "mean_absolute_difference_in_changes_between_members_as_percent_of_their_mean_size": 32.4}, "B2GP-PLYP-D3(BJ) against ωB97M-V": {"on_each_member's_sign": {"agree": 2, "disagree": 0, "too_close_to_tell": 1}, "on_each_pair's_order": {"agree": 3, "disagree": 0}, "mean_difference": -0.133, "mean_absolute_difference_as_percent_of_the_mean_size": 127.3, "mean_absolute_difference_in_changes_between_members_as_percent_of_their_mean_size": 148.6}, "CCSD(T) against ωB97M-V": {"on_each_member's_sign": {"agree": 2, "disagree": 0, "too_close_to_tell": 1}, "on_each_pair's_order": {"agree": 3, "disagree": 0}, "mean_difference": -0.163, "mean_absolute_difference_as_percent_of_the_mean_size": 115.9, "mean_absolute_difference_in_changes_between_members_as_percent_of_their_mean_size": 110.8}}}]}